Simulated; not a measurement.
{"property": "capture of carriers at a defect's level", "host": "4H-SiC", "formula": "SiC", "space_group": "P6_3mc", "defect": "Al on a site of Si next to an interstitial O", "symbol": "Al_Si–O_i", "level": "(+1/0)", "lies_on": "the quasi-cubic site of Si", "series": ["Capture at the levels of Al_Si–O_i in 4H-SiC", "Capture at the (+1/0) level of Al_Si in 4H-SiC, alone and with a neighbouring defect", "Capture at the (+1/0) level of O_i in 4H-SiC, alone and with a neighbouring defect"], "method": "Every value is calculated by DFT, and not measured, in our plane-wave PAW DFT code. Each is under its method's name: the screened hybrid HSE06; DD-r²SCAN, which is r²SCAN with a share of 1/ε∞ = 0.151 of unscreened exact exchange; the middle-range hybrid HISS; or plain r²SCAN, whose gap is too narrow. The cell has 160 sites, on r²SCAN's lattice, with a shifted 2×2×2 k-mesh and smooth cutoffs centred on 510 eV (HSE06 and HISS) and 540 eV (DD-r²SCAN and r²SCAN). Each charge's start came from a search of many sites, shapes and spins in r²SCAN and HSE06, on an earlier build. HSE06 relaxed those starts. To find two states that a downhill path joins, one charge's structure is then given the other charge and relaxed. Each method relaxed both states at those spins, and followed each along the line through the minima, with closed shells kept unpolarised. Lower electronic states were searched for at both minima's structures, and not at the other points. The points take a looser SCF tolerance than the default, which moved a test's energy by under 0.2 meV. Where the carrier leaves its orbital on the defect, the difference of the two curves is extended as a straight line. Levels have Kumagai and Oba's correction (Phys. Rev. B 89, 195205), and count from that method's own band edges. The ions beyond the cell are added, as a second vibration that a point charge displaces, to the relaxation energies, Huang–Rhys factors, light, barriers and cross-sections. Cross-sections follow Alkauskas, Yan and Van de Walle (Phys. Rev. B 90, 075202), on each method's anharmonic curves. All take HSE06's electron–phonon coupling with the bands within 26 meV of the edge, uncorrected for the cell's charge, and a point charge's Sommerfeld factor at HSE06's harmonic mean mass. That analysis is by our own code. There is no spin–orbit coupling, dispersion term, vibrational entropy or narrowing of the gap by vibrations.", "lab_check": {"result": "This kind missed most of the marks that were set before it was compared with measurements. Only its levels passed. The figures are HSE06's, mostly for Si, Ge and GaN, and no gate oxide or silicon nitride was checked.", "levels": "Passed in HSE06 and DD-r²SCAN, and missed in the other two. 55 of 57 were found, and missed by 0.13 eV on average (10% of the gap), and by up to 0.67. DD-r²SCAN's missed by 0.13, HISS's by 0.18 and r²SCAN's by 0.28. Differences within a host missed by 0.14 eV, which is 90% of their mean size, though those over 0.2 eV had the right sign in 93% of pairs. The only three in oxides (Ga₂O₃ and ZnO) were all about 0.4 eV too shallow (34 to 71% of their depth). HSE06's gaps of GaN and AlN are 8% too narrow, and the other hybrids' 5 to 16% too wide. Oxides' gaps may be further off.", "relaxation_energies": "Missed. 20 were too large by 0.17 eV on average (53% of the measured mean), as an offset and not a factor, and the other hybrids' were larger still. In GaN about 0.07 eV of that comes from how the measured ones are defined. Changes within a host were good to 28%, and those over 0.1 eV had the right sign in 96% of pairs. Ten phonon energies were 37% too low, largely as they leave out the ions beyond the cell.", "light": "Missed. All 16 energies were too low, by 0.45 eV on average (17%; DD-r²SCAN's missed by 12% and HISS's by 11%) and by up to 1.3 in ZnO, though changes over 0.2 eV within a host all had the right sign. Ten widths in GaN were within 11% on average, but their order was unreliable.", "cross_sections": "Missed badly. 30 of 44 got a value. The 16 that release under three times their relaxation energy were off by a median factor of 10, and by up to 10⁵. The other 14 were off by a median factor of about 6,000, and by up to 10¹⁰ or more, nearly all too low, as were all 7 at attractive centres.", "barriers": "Missed. The cross-sections' own had a value for only 11, which missed by 0.02 eV on average, or as much as their size. Of the 16 classical barriers on the curves, 8 were under 0.1 eV, and the rest were 0.12 to 2.3 eV. So a high barrier or a small cross-section here doesn't show that the real capture is slow."}, "known_error": "A random sample, of 69 levels of 25 defects, was repeated in HSE06 in a cell about twice as large, at one k-point. In gaps over 2 eV the levels moved by 0.3% of the gap on average, the relaxation energies by 1.5% of their mean and the barriers by 5% of theirs. In narrower gaps those were 1.3%, 7% and 27%, the last mostly in a few cases. Cross-sections typically moved under twofold, but at worst by over 10⁵ (in Ge). By the later, fuller set of those repeats, about one in nine distances between the minima, and one in seven Huang–Rhys factors, moved by 10% or more. Searching 26 crossings in all coordinates changed their barriers by about 20% of their mean, and lowered 5 by over 0.1 eV. In a small cell, VASP's HSE06 repeated 172 sums of the two relaxation energies to 0.3% of their mean in the wider gaps, and to 0.5% in the narrower. In one more it ended in another electronic state, and was 55% higher. A barrier that rests on an extended curve is rough. Searching 61 defects again, with three times the random moves, found a lower state at 7 of their 183 stable charges (4%).", "definitions": "Q is the mass-weighted distance along the straight line from the higher charge's minimum (x = 0) to the lower's (x = 1). A charge's relaxation energy is its energy at the other's structure above its own minimum. Its phonon energy is from the cell's curvature along Q about that minimum, and its Huang–Rhys factor counts the phonons in its relaxation. A barrier on the curves is the least classical energy at which the two states meet, with the carrier at its band's edge. Tunnelling or a crossing off the line can make a real activation energy far lower, and a repulsive centre's field adds to it. Marcus's is (released − λ)²/4λ, for the mean relaxation energy λ, where the two are within twofold. A capture is inverted if it releases more than the final charge's relaxation energy. Light's energies are vertical ones, between the level and that band's edge. They're given where they lie in the gap and both charges keep the carrier on the defect, and don't show that it glows. A width is at half height, for a Gaussian. It takes one vibration along the line for all those in the cell, and so is narrower than they would give wherever soft and stiff ones both take part. A cross-section is for direct capture by many phonons alone, into one final structure, and is the coefficient over √(3kT/m), with the density-of-states mass. It leaves out capture through excited or hydrogen-like states, other vibrations, Auger capture and light, so a real one can be far larger. The carrier is taken to be in its band, though many oxides trap holes by themselves. A host's atom between the sites, with an empty site beside it, has sometimes just swung aside by about 1 Å, with its bonds whole. A small v is a vacancy.", "notes_with_values_in_HSE06_unless_they_name_another_method": ["Some of these results are doubtful; see the notes after them."], "band_gap_eV": {"HSE06": 3.14, "DD-r²SCAN": 3.5, "HISS": 3.68, "r²SCAN": 2.61}, "level_above_valence_band_eV": {"HSE06": 0.31, "DD-r²SCAN": 0.32, "HISS": 0.4, "r²SCAN": -0.02}, "distance_between_the_minima_u½Å": {"HSE06": 0.88, "DD-r²SCAN": 0.84, "HISS": 0.9, "r²SCAN": 0.78}, "longest_move_of_an_atom_Å": {"HSE06": 0.1, "DD-r²SCAN": 0.1, "HISS": 0.1, "r²SCAN": 0.09}, "part_of_each_relaxation_energy_from_ions_beyond_the_cell_eV": 0.09, "states": [{"charge": 1, "net_spin_μB": 0, "structure_in_HSE06": "One Al lies on a 4-fold site of Si, with 3 C at 1.91 to 1.96 Å and 1 O at 1.94 Å. One O lies 0.74 Å from a 4-fold site of C, with 1 C at 1.31 Å, 1 Si at 1.74 Å and 1 Al at 1.94 Å. Those two atoms are 1.94 Å apart. Of the host's other atoms, these have drawn apart: Si–C from 1.90 to 2.65 Å.", "relaxation_energy_eV": {"HSE06": 0.42, "DD-r²SCAN": 0.4, "HISS": 0.51, "r²SCAN": 0.3}, "phonon_energy_meV": {"HSE06": 61, "DD-r²SCAN": 63, "HISS": 68, "r²SCAN": 57}, "Huang_Rhys_factor": {"HSE06": 6.2, "DD-r²SCAN": 5.7, "HISS": 7.0, "r²SCAN": 4.5}}, {"charge": 0, "net_spin_μB": 1, "structure_in_HSE06": "One Al lies on a 4-fold site of Si, with 1 O at 1.87 Å and 4 C at 1.93 to 2.36 Å. One O lies 0.84 Å from a 4-fold site of C, with 1 C at 1.36 Å, 1 Si at 1.66 Å and 1 Al at 1.87 Å. Those two atoms are 1.87 Å apart. Of the host's other atoms, these have drawn apart: Si–C from 1.90 to 2.62 Å.", "relaxation_energy_eV": {"HSE06": 0.5, "DD-r²SCAN": 0.48, "HISS": 0.6, "r²SCAN": 0.37}, "phonon_energy_meV": {"HSE06": 66, "DD-r²SCAN": 68, "HISS": 73, "r²SCAN": 63}, "Huang_Rhys_factor": {"HSE06": 6.9, "DD-r²SCAN": 6.5, "HISS": 7.7, "r²SCAN": 5.2}}], "electron_capture": {"reaction": "Al_Si–O_i(+1) + e⁻ → Al_Si–O_i(0)", "centre": "attractive", "energy_released_eV": {"HSE06": 2.83, "DD-r²SCAN": 3.18, "HISS": 3.28, "r²SCAN": 2.63}, "barrier_on_the_curves_eV": {"HSE06": "over 2.5", "DD-r²SCAN": "over 2.5", "HISS": "over 2.5", "r²SCAN": "over 2.5"}, "Marcus's_barrier_eV": {"HSE06": "over 2.5", "DD-r²SCAN": "over 2.5", "HISS": "over 2.5", "r²SCAN": "over 2.5"}, "emitted_light_eV": {"HSE06": 2.33, "DD-r²SCAN": 2.7, "HISS": 2.68, "r²SCAN": 2.25}, "its_width_at_0_K_eV": {"HSE06": 0.47, "DD-r²SCAN": 0.47, "HISS": 0.53, "r²SCAN": 0.41}, "doubts_on_the_cross_section": "In HSE06 the capture releases over three times its relaxation energy, where one vibration gives far too little, and other routes usually take over. An attractive centre often captures much faster through its hydrogen-like states.", "direct_multiphonon_cross_section_at_300_K_cm²": {"HSE06": "under 1e-24", "DD-r²SCAN": "under 1e-24", "HISS": "under 1e-24", "r²SCAN": "under 1e-24"}, "in_HSE06": {"coupling_eV_per_u½Å": 0.031, "coupling_taken_at": "Al_Si–O_i(0)", "Sommerfeld_factor_at_300_K": 9.5}}, "hole_capture": {"reaction": "Al_Si–O_i(0) + h⁺ → Al_Si–O_i(+1)", "centre": "neutral", "energy_released_eV": {"HSE06": 0.31, "DD-r²SCAN": 0.32, "HISS": 0.4, "r²SCAN": -0.02}, "barrier_on_the_curves_eV": {"HSE06": 0.01, "DD-r²SCAN": 0.01, "HISS": 0.01, "r²SCAN": 0.09}, "Marcus's_barrier_eV": {"HSE06": 0.01, "DD-r²SCAN": 0.01, "HISS": 0.01, "r²SCAN": 0.09}, "absorbed_light_that_frees_the_carrier_eV": {"HSE06": 0.81, "DD-r²SCAN": 0.8, "HISS": 1.0, "r²SCAN": 0.35}, "direct_multiphonon_cross_section_at_300_K_cm²": {"HSE06": 1.3e-16, "DD-r²SCAN": 1.3e-16, "HISS": 1.2e-16, "r²SCAN": 3.1e-18}, "its_range_among_the_hybrids_in_decades": 0.0, "in_HSE06": {"coupling_eV_per_u½Å": 0.0074, "coupling_taken_at": "Al_Si–O_i(+1)", "Sommerfeld_factor_at_300_K": 1.0, "coefficient_at_300_K_cm³_per_s": 1.1e-09, "cross_section_cm²": {"150 K": 1.9e-16, "450 K": 9.4e-17}, "its_activation_energy_near_300_K_eV": -0.02}}, "agreement_between_methods": {"the_level_lies": {"in the gap's lower half": "HSE06, DD-r²SCAN and HISS", "outside the gap": "r²SCAN"}, "the_lower_barrier_on_the_curves_is": {"the hole's": "HSE06, DD-r²SCAN, HISS and r²SCAN"}, "the_electron's_capture_is": {"inverted": "HSE06, DD-r²SCAN, HISS and r²SCAN"}, "the_hole's_capture_is": {"not inverted": "HSE06, DD-r²SCAN, HISS and r²SCAN"}, "range_of_λ_among_the_hybrids_as_percent_of_its_mean": 23}, "atoms_in_HSE06": {"orbital_that_takes_the_carrier": "By Löwdin's projections at x = 0.5 and one k-point, which can make like atoms differ, it has 57% on C1 (mostly p), 8% on O1 (mostly p) and 6% on C4 (mostly p), and 4% on the half of the atoms that is furthest from the defect.", "bonds_and_near_distances_that_change_most_Å_from_+1_to_0": ["C1–Al1 2.509 → 2.355", "Al1–O1 1.945 → 1.868", "Si1–O1 1.736 → 1.665", "C1–O1 1.305 → 1.361", "Si3–C4 1.918 → 1.881", "Si2–C1 1.855 → 1.818"], "columns": "atom | place at x = 0, in Å from the defect's middle | move to x = 1, in Å | moments at x = 0 and 1, in μB | Bader charges likewise", "nearest_atoms": ["Al1 | 0.00 0.78 0.58 | 0.00 -0.09 -0.01 | 0.00 0.04 | 2.39 2.41", "O1 | 0.00 -0.78 -0.58 | 0.00 0.06 -0.08 | 0.00 0.11 | -1.53 -1.56", "C1 | 0.00 -1.72 0.32 | 0.00 0.06 0.00 | 0.00 0.50 | -0.49 -0.97", "Si1 | -0.01 -1.19 -2.27 | 0.00 0.01 0.01 | 0.00 0.02 | 2.94 2.97", "C2 | 1.65 1.47 -0.10 | -0.01 0.00 0.01 | 0.00 0.00 | -2.90 -2.90", "C3 | -1.65 1.46 -0.10 | 0.01 -0.01 0.01 | 0.00 0.00 | -2.90 -2.91", "C4 | 0.00 0.43 2.52 | 0.00 0.03 0.02 | 0.00 0.05 | -2.84 -2.88", "Si2 | -1.71 -2.32 0.73 | 0.05 0.02 -0.02 | 0.00 0.04 | 2.87 2.89", "Si3 | 0.00 2.25 3.10 | 0.00 0.00 0.01 | 0.00 0.01 | 2.83 2.84"]}, "curves_in_HSE06": {"columns": "x | Q in u½Å | the cell's energy in eV above its own minimum, of Al_Si–O_i(+1) | of Al_Si–O_i(0). Brackets mark a point that the curve leaves out, as one charge's electrons are changing their state there or before it, and a dash one that wasn't obtained.", "points": ["-2.68 | -2.37 | 2.593 | 5.103", "-1.96 | -1.74 | 1.398 | 3.413", "-1.29 | -1.14 | 0.603 | 2.083", "-0.63 | -0.56 | 0.144 | 1.077", "0.00 | 0.00 | 0.000 | 0.407", "0.25 | 0.22 | 0.022 | 0.230", "0.50 | 0.44 | 0.086 | 0.102", "0.75 | 0.66 | 0.191 | 0.026", "1.00 | 0.88 | 0.335 | 0.000", "1.58 | 1.40 | 0.800 | 0.140", "2.21 | 1.95 | (1.440) | 0.595", "2.87 | 2.53 | (2.181) | 1.379", "3.61 | 3.19 | (3.143) | 2.528"]}, "host_crystal": {"primitive_cell_Å": ["3.0779 0.0000 0.0000", "-1.5390 2.6655 0.0000", "0.0000 0.0000 10.0772"], "supercell_matrix": [[0, 4, 0], [2, -1, -1], [-5, -2, 0]], "nearest_image_Å": 12.3, "means_over_directions_in_r²SCAN": {"optical_permittivity": 6.64, "static_permittivity": 10.0, "mean_longitudinal_optical_phonon_meV": 121}, "masses_of_one_band_and_valley_in_HSE06": {"electron": {"density_of_states": 0.35, "harmonic_mean": 0.34}, "hole": {"density_of_states": 1.6, "harmonic_mean": 0.68}}}, "notes_on_the_results": {"notes_with_values_in_HSE06_unless_they_name_another_method": ["In r²SCAN the level lies outside the gap, so one of the two charges would give up its carrier to a band."]}, "run_times": ["HSE06 relaxation and search for lower electronic states in our DFT code, 3 runs (161 atoms): 27 to 46 s each on one H100.", "HSE06 in our DFT code: both charges' relaxations, the points of both curves, and the searches for lower electronic states (161 atoms): 212 s on one H100.", "HSE06 relaxation of the perfect supercell, and band edges in the primitive cell, in our DFT code (160 atoms): 17 s on one H200.", "HSE06 electron–phonon couplings with the band edges in our DFT code (161 atoms): 155 s on one H100.", "DD-r²SCAN in our DFT code: both charges' relaxations, the points of both curves, and the searches for lower electronic states (161 atoms): 303 s on one H100.", "DD-r²SCAN relaxation of the perfect supercell, and band edges in the primitive cell, in our DFT code (160 atoms): 22 s on one H200.", "HISS in our DFT code: both charges' relaxations, the points of both curves, and the searches for lower electronic states (161 atoms): 288 s on one H100.", "HISS relaxation of the perfect supercell, and band edges in the primitive cell, in our DFT code (160 atoms): 24 s on one H200.", "r²SCAN in our DFT code: both charges' relaxations, the points of both curves, and the searches for lower electronic states (161 atoms): 1,699 s on 32 vCPUs (AMD EPYC 9755).", "r²SCAN relaxation of the perfect supercell, and band edges in the primitive cell, in our DFT code (160 atoms): 27 s on 32 vCPUs (AMD EPYC)."]}